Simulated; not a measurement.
{"formula": "Ga4AsP3", "space_group": "P-43m", "property": "point defect", "of": {"defect": "Eu on Ga's site"}, "method": {"name": "HSE06 supercell at one k-point, with the atoms held where r²SCAN left them after a search in PBEsol, and corrected for its size", "program": "VASP 6.6.1, with our DFT code for the band gap and the permittivities, and pydefect 0.10.1 for the correction", "known_error": "Levels of a 4f shell weren't checked against measurement, but in r²SCAN Eu's lay 1.1 and 2.9 eV nearer the valence band, in two crystals, than an empirical model of spectra puts them."}, "notes": ["Where Eu has a partly filled d or f shell, its levels are less sure, since its structures and spins are r²SCAN's, and a hybrid too can misplace such a shell. Spin–orbit coupling is left out, though it is strong in the f shell of Eu.", "Each charge's spin was set by Hund's rule. An electron that might trap itself beside it wasn't sought. Only the nearest neighbours are listed, so longer bonds may be left out.", "The remaining notes are on the crystal's structure and ground state.", "The gap in r²SCAN is typically 20 to 30% too narrow, by our tests."], "structure": {"cell": {"a": 5.505}, "sites": [["Ga", "4e", 0.2542, 0.2542, 0.2542], ["As", "1a", 0, 0, 0], ["P", "3c", 0, 0.5, 0.5]], "relaxed_in": "r²SCAN", "starting_structure": "an ordered model of a disordered alloy, made by putting other elements into a structure from the Materials Project or the Crystallography Open Database and relaxing it with the learned potential PET-OMat"}, "values": {"host_band_gap_eV": 1.94, "stable_charges": [0, -1], "transition_levels": [{"charges": "0/-1", "above_valence_band_eV": 0.84, "below_conduction_band_eV": 1.1}]}, "ground_state": {"method": "r²SCAN", "program": "our DFT code", "energy_above_hull_meV_per_atom": 6, "magnetic_order": "none"}, "notes_on_the_results": {"notes": ["Charges from +2 to −2 were calculated, in a supercell of 48 atoms whose images lie 9.5 Å apart. There, at one mean-value k-point, away from Γ, VASP relaxed 17 defect structures with PBEsol, and then, with r²SCAN, the best at each charge that the defect held. A relaxation stops, often at its first step in the second functional, once it is predicted to gain under 4 meV more in the first or 8 meV in the second, and that gain is counted. One that runs out of steps may have up to 50 meV left. The size correction (after Kumagai and Oba) uses a static permittivity of 11.8.", "VASP then ran HSE06 on three of the defect's structures and on the perfect cell, with the atoms held. Those are the states that were stable in r²SCAN or might become so, and the hybrid hasn't tested any other charge. The valence-band top is the perfect cell's highest level, moved by r²SCAN's step from its k-point to the true top, and the gap of 1.9 eV is HSE06's by our DFT code.", "As the Fermi level rises through the gap, the defect's charge goes from 0 to −1. (0/−1) lies 0.84 eV above the valence-band top and 1.10 eV below the conduction-band bottom. No positive state was found to be stable in the gap (though the crossing (+1/0) lies only 0.33 eV inside the valence band).", "Counting from the valence-band top, the study from r²SCAN's energies, in the same gap, has (0/−1) at 0.93 eV.", "At a charge of 0, with six unpaired electrons and 95% of the atoms' spin on one Eu, it has 3 P at 2.67 to 2.77 Å and 1 As at 2.86 Å, where Ga had 3 P at 2.37 Å and 1 As at 2.42 Å, and lies 0.6 Å off the site. At a charge of −1, with seven unpaired electrons and 99% of the atoms' spin on one Eu, it has 3 P at 2.69 Å, 1 As at 3.02 Å and 1 Ga at 3.27 Å, where Ga had 3 P at 2.37 Å and 1 As at 2.42 Å, and lies 0.8 Å off the site."]}, "run_times": {"this_property": ["Our DFT code, r²SCAN single point (8 atoms, 54 k-points): 8 s on 4 vCPUs (AMD EPYC).", "Our DFT code, HSE06 single point with band energies (8 atoms, 54 k-points, bands at 1 k-point): 14 s on 16 vCPUs (AMD EPYC).", "Our DFT code, r²SCAN single point with band energies (8 atoms, 108 k-points, bands at 4 k-points): 9 s on 4 vCPUs (AMD EPYC).", "Our DFT code, r²SCAN DFPT Γ-point phonons, permittivity and Born charges with their ground state (8 atoms, 5×5×5 k-mesh, 7×7×7 k-mesh for the density and further k-points of its own for the field's response): 32 s on 16 vCPUs (AMD EPYC).", "pydefect, finite-size charge corrections, 22 runs: 2 to 3 s each on 4 vCPUs, summing to 48 s.", "Its runs, timed or not, include those on the perfect crystal, and the semilocal search for the defect's structures."]}}